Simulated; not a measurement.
{"formula": "K3Cu(CN)4", "space_group": "R3c", "property": "lattice thermal conductivity", "of": {"temperature_K": 600}, "method": {"name": "the phonons' Boltzmann equation with three-phonon, four-phonon and isotope scattering, and wave-like tunnelling between branches, on forces from r²SCAN", "program": "The DFT code, phono3py 4.13 and FourPhonon 1.3, with our own scripts for the force constants", "known_error": "In our tests near 300 K, some in PBEsol, crystals that were too anharmonic for this method or had imaginary modes came out at 0.3 to 4 times the measured value."}, "notes": ["The crystal is taken as perfectly ordered, and any mixing of its elements on one kind of site, as in a solid solution, would usually lower the conductivity, and greatly if their masses differ widely.", "An element's sites are numbered in the order in which the structure lists them.", "Wavevectors q are in the reciprocal axes of the conventional cell.", "The remaining notes are on the crystal's structure and ground state.", "The gap in r²SCAN is typically 20 to 30% too narrow, by our tests."], "caution": "Some of these results are doubtful; see the notes after them.", "structure": {"cell": {"a": 9.64, "c": 17.042}, "sites": [["K", "18b", 0.044, 0.4275, 0], ["Cu", "6a", 0, 0, 0.0567], ["C", "6a", 0, 0, 0.1712], ["C", "18b", 0.0171, 0.1971, 0.5198], ["N", "6a", 0, 0, 0.2399], ["N", "18b", 0.0107, 0.3803, 0.1684]], "relaxed_in": "r²SCAN", "starting_structure": "a calculated one from the Materials Project"}, "values": {"conductivity_W_per_m_K": null}, "ground_state": {"method": "r²SCAN", "program": "dft", "energy_above_hull_meV_per_atom": 44, "magnetic_order": "none"}, "notes_on_the_results": {"notes": ["The conductivity isn't settled, since at 600 K the calculated widths of its phonons are on average 96.8% of their frequencies, counting none as over 100%, and we trust this perturbation theory only up to 8%. Without four-phonon scattering, whose calculated rates are unsure once they are so high, the mean width would be 12.0%. The fitted force constants give no imaginary phonon.", "The solution itself came to 1.83 W/(m K), as a mean over directions. That and the figures below may be far off, and count as no values. In our tests, crystals that were too anharmonic mostly came out at 0.4 to 0.9 times their measured conductivities, but CuI at 4 times. The force constants were fitted to the forces in 58 randomly displaced supercells, with Born charges found by perturbation theory with r²SCAN.", "By direction, the solution came to 1.86 W/(m K) in the plane of a and b, and 1.75 along c.", "The heat capacity is 1.92 MJ/(m³ K). In displacements as large as classical thermal motion's, the cubic forces are 29% of the harmonic ones. The strongest bonds set that figure, which says little of a loosely held atom. Over all the modes, most of which carry little heat, the phonons' widths are on average 96.8% of their frequencies, and would be 12.0% without four-phonon scattering. Four-phonon collisions make 87% of the scattering of those that carry the heat.", "Half of the heat is carried by phonons below 28 cm⁻¹, and nine tenths below 93, in a spectrum that reaches 2143 and whose widest gap runs from 411 to 2109. Half is carried by free paths of over 0.41 nm, in modes that hold 0.41% of the heat capacity. Half is carried by phonons that are faster than 1.7 km/s, and half by those that live longer than 0.19 ps. These medians follow whichever modes still carry the heat, so more scattering can raise them.", "By frequency, in steps of 20 cm⁻¹ from zero, the shares of the heat are 34, 39, 8, 4, 6, 3 and 2%, with 3% above 140. By branch, counted from the lowest at each wavevector, the first 6 carry 24, 34, 20, 2, 1 and 0%, and the other 66 together 18%.", "These are the 8 modes with the largest shares of the heat on this mesh of 225 wavevectors, each with its number of equivalent wavevectors, its frequency, speed and lifetime, and their joint share: branch 2 at q = (1/5, 0, 0), ×6, 14 cm⁻¹, 1.9 km/s, 0.99 ps, 9.6%; branch 3 at q = (1/5, 0, 0), ×6, 28 cm⁻¹, 3.2 km/s, 0.18 ps, 5.1%; branch 3 at q = (0, 0, 1/3), ×2, 27 cm⁻¹, 3.9 km/s, 0.42 ps, 5.0%; branch 3 at q = (0, 1/5, 1/3), ×6, 36 cm⁻¹, 3.1 km/s, 0.20 ps, 4.4%; branch 2 at q = (0, 0, 1/3), ×2, 11 cm⁻¹, 1.7 km/s, 1.9 ps, 4.4%; branch 1 at q = (0, 0, 1/3), ×2, 11 cm⁻¹, 1.7 km/s, 1.9 ps, 4.4%; branch 2 at q = (0, 1/5, 1/3), ×6, 20 cm⁻¹, 1.8 km/s, 0.58 ps, 4.2%; branch 1 at q = (0, 1/5, 1/3), ×6, 19 cm⁻¹, 1.8 km/s, 0.53 ps, 4.0%. The modes nearest Γ also stand for the longer waves that the mesh misses, so their shares, and those of the lowest frequencies, depend on the mesh. The four-phonon rates are sampled at random, so the lifetime and share of a mode that is scattered mostly that way can be far off.", "It would be 7% higher without four-phonon scattering, the same with one isotope of each element, and the same by relaxation times. Tunnelling between modes gives 99% of it, or 1.8 W/(m K), which is left out of the shares of the heat above. In grains of 100 nm, whose walls scatter every phonon, it is 1.83 W/(m K), or 100% as much. That includes 1.8 W/(m K) of tunnelling, which was calculated again with the walls' scattering added to the modes' widths. Of the heat in those grains, tunnelling aside, half is carried below 28 cm⁻¹ and nine tenths below 94, and the lowest three branches carry 78%. With tunnelling, the conductivity within such a grain is 1.86 W/(m K) along a, 1.86 along b and 1.75 along c. Tunnelling isn't calculated again for the mean values without four-phonon scattering and with one isotope of each element, but is held at 1.8 W/(m K).", "By the fitted force constants, the lowest optical mode at Γ is 48 cm⁻¹, moving the atoms mostly perpendicular to c, with 66% of its kinetic energy on K, 14% on Cu and 11% on N (11% on N2); and the lowest mode of the waves that double the cell, at q = (1/2, 0, 1/2), is 32 cm⁻¹, moving the atoms mostly perpendicular to c, with 55% of its kinetic energy on K, 17% on N (13% on N2), 16% on Cu and 12% on C. Under 40 cm⁻¹ the fit can be off by tens of cm⁻¹, and can hide a weak instability. A mode can be low because its atoms are heavy, so these shares needn't show which atom is held most loosely.", "At 600 K its phonons are strongly damped. Heat then also shifts their frequencies, which is left out, and can change the value by a third or more. The widths and the four-phonon share may be too high, and the conductivity too low, since the crystal has stiff bonds, with phonons up to 2143 cm⁻¹, and where such bonds swing, as in a molecular ion, this method can overstate four-phonon scattering.", "A separate calculation of its harmonic spectrum, by frozen waves, found no imaginary mode at its own wavevectors."]}, "run_times": {"this_property": ["Drawing of randomly displaced supercells: 2 s on 4 vCPUs (AMD EPYC).", "r²SCAN single point, 56 runs: from 8 s (96 atoms, 2 k-points) to 24 s (120 atoms, 4 k-points) on 16 vCPUs, summing to 13 min.", "r²SCAN single point, 6 runs: from 14 s to 21 s (both of those: 72 atoms, 2 k-points) on 4 vCPUs (AMD EPYC), summing to 1.7 min.", "r²SCAN DFPT permittivity and Born charges with their ground state (24 atoms, 3×3×3 k-mesh, further k-points of its own for the field's response): 18 s on 16 vCPUs (AMD EPYC).", "phono3py and FourPhonon, phonon Boltzmann transport with three-phonon scattering and randomly sampled four-phonon processes, after a fit of force constants to given forces (24 atoms, 225 three-phonon q-points): 3.4 min on 16 vCPUs (AMD EPYC).", "Together these used 4.6 vCPU-hours."]}}